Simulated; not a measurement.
{"formula": "Sr2Pt2GaAl", "space_group": "Ibam", "property": "optical response and colour of a metal", "method": {"name": "r²SCAN", "program": "dft", "known_error": "In our tests on 21 metals, its reflectance near 633 nm missed the measured one by 4 percentage points in the median, but by 19 to 28 in copper, TiN and AuAl₂, and in an earlier test by 38 in VN."}, "notes": ["The spectrum is that of independent particles, without local fields or spin–orbit coupling. The free electrons' damping isn't calculated, but taken as 0.1 eV. The transitions between bands are smeared by 0.1 eV, and their lifetimes, which would smooth peaks and dips, are left out.", "A reflectance is a flat surface's at normal incidence, and the colour is that of its mirror reflection in daylight. They and ε are means over polarisations. The film is free-standing and has that mean ε, and the sunlight is AM1.5G. The sphere is far smaller than the wavelength, and a value for a range is a mean over photon energy. The dip is the lowest clear local minimum from 390 to 750 nm, and its place is only rough.", "The lowest plasmon is taken as the first energy at which ε₁ rises through zero with an ε₂ under 2, or under 5 if that zero is sharp. The strongest peak of energy loss can lie far higher. Over 8 eV ε₁ often grazes zero, so the plasmon can be many eV wide, and another zero could have counted. Its energy hasn't been tested against measurement."], "structure": {"cell": {"a": 6.265, "b": 14.232, "c": 6.282}, "sites": [["Sr", "8j", 0.2467, 0.1723, 0], ["Pt", "8j", 0.2439, 0.4103, 0], ["Ga", "4a", 0, 0, 0.25], ["Al", "4b", 0.5, 0, 0.25]], "relaxed_in": "r²SCAN", "starting_structure": "a calculated one from the Alexandria database"}, "values": {"unscreened_plasma_energy_of_free_electrons_eV": 4.67, "least_unscreened_plasma_energy_over_polarisations_eV": 2.13, "polarisation_of_plasmon_and_onset": "along a", "lowest_plasmon_eV": 11.9, "interband_onset_eV": null, "reflectance_percent": {"450 nm": 53, "550 nm": 55, "633 nm": 60, "650 nm": 60}, "permittivity_at_633_nm": {"ε1": -1.6, "ε2": 10}, "dip_in_reflectance": {"wavelength_nm": 410, "reflectance_percent": 38}, "interband_ε2": {"0.5 eV": 31, "0.75 eV": 23, "1 eV": 21, "1.25 eV": 18, "1.5 eV": 13, "2 eV": 9.8, "3 eV": 7.7, "5 eV": 4.0}, "plasmonic_quality_−ε1/ε2_at_633_nm": 0.16, "colour_CIELAB": {"L*": 80, "a*": 0, "b*": 4, "C*": 4}, "sunlight_absorbed_by_an_opaque_piece_percent": 40, "daylight_through_a_10_nm_film_percent": 36, "width_of_hyperbolic_range_eV": 0.66, "absorption_of_a_small_sphere_in_water_um2_per_um3": {"400 to 700 nm": 26, "700 to 1350 nm": 5.0}, "mean_interband_ε2_from_800_to_2500_nm": 20}, "ground_state": {"method": "r²SCAN", "program": "dft", "energy_above_hull_meV_per_atom": 33, "magnetic_order": "none"}, "notes_on_the_results": {"notes": ["The free electrons' plasma energy is 4.67 eV (5.6 along a, 2.1 along b and 5.5 along c). The plasmon is given for light polarised along a, where the crystal conducts best. That polarisation's ε₁ first rises through zero at 2.98 eV, but with an ε₂ of 6.1 that is too damped to count as a plasmon. The lowest zero that is sharp, or has little loss, is the plasmon at 11.90 eV.", "Up to 8 eV, the mean ε₂ of the transitions between bands has local peaks of 16 at 2.5 eV, 11 at 3.2 eV and 4.4 at 4.8 eV. For light polarised along a, the ε₂ of the transitions between bands is already over 1 at 0.3 eV, the lowest energy that is looked at, so no onset is given. A clear window, in which it stays under 1 just above the plasmon, is looked for only where the plasmon lies under 5 eV.", "At 633 nm, by axis, ε is −9.7 + 9.1i along a, 14 + 13i along b and −9.5 + 9.0i along c. Depending on the polarisation, it reflects 68% along a, 43% along b and 68% along c, a contrast of 26 points by the unrounded values.", "Between 0.5 and 5 eV, a small sphere of it in water absorbs with its most prominent peak at 4.16 eV, where its cross-section for each volume is 96 μm² per μm³ and ε is −3.4 + 4.3i for the polarisation that absorbs most. The sphere's plasmon needs ε₁ near −3.5 and a small ε₂.", "From 1.38 eV to 2.04 eV the crystal is hyperbolic: ε₁ is negative for one polarisation and positive for another, and in both larger in size than ε₂. The loss matters least at 1.84 eV, where ε is −12 + 11i along a, 14 + 13i along b and −12 + 11i along c. Its lower end is set by the negative ε₁, and just beyond it ε is −20 + 20i along a. Its upper end is set by the negative ε₁, and just beyond it ε is −8.1 + 8.2i along a."]}, "run_times": {"this_property": ["r²SCAN single point with independent-particle optics (12 atoms, 200 k-points, 100-point k-mesh for the optics, 193 bands, k·p interpolation between the k-points): 2.6 min on 4 vCPUs (AMD EPYC)."]}}